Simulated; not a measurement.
{"formula": "Ru2Si3", "space_group": "P-4c2", "property": "large polarons", "method": {"name": "r²SCAN, by Fröhlich's model and Feynman's solution of it, from the band masses, the Born charges and the vibrations at Γ", "program": "dft", "known_error": "In our tests on six simple semiconductors and halides, the electrons' coupling lay within 20% of the value that follows from measurements in five (listed by Devreese, arXiv:cond-mat/0004497) and was half of it in CuCl (whose measured phonon we took from memory), and holes, edges of d or f bands and compounds of Pb, Bi or Po weren't tested."}, "notes": ["Masses are in electron masses, at the polar phonons' energy from each band edge, and α is the Fröhlich coupling. The model leaves out short-range forces, which can trap a carrier whatever its α.", "The remaining notes are on the crystal's structure and ground state.", "A real form can lie above another if it is made at high pressure or temperature. DFT can also misrank two forms, as r²SCAN puts rutile above anatase, and hcp Co above bcc.", "In an intermetallic compound, boride, carbide or silicide of a transition metal, the gap in r²SCAN can be too wide as well as too narrow."], "caution": "Some of these results are doubtful; see the notes after them.", "structure": {"cell": {"a": 5.568, "c": 8.861}, "sites": [["Ru", "2a", 0, 0, 0.25], ["Ru", "2d", 0.5, 0.5, 0], ["Ru", "4i", 0, 0.5, 0.1275], ["Si", "4e", 0.3286, 0.3286, 0.25], ["Si", "8j", 0.1443, 0.2963, 0.907]], "relaxed_in": "r²SCAN", "starting_structure": "a calculated one from the Materials Project"}, "values": {"electron_frohlich_coupling": 1.05, "electron_polaron_binding_meV": 35, "electron_polaron_mass_m_e": 1.7, "hole_frohlich_coupling": 0.57, "hole_polaron_binding_meV": 19, "hole_polaron_mass_m_e": 0.44, "mean_longitudinal_polar_phonon_meV": 33}, "ground_state": {"method": "r²SCAN", "program": "dft", "energy_above_hull_meV_per_atom": 27, "magnetic_order": "none"}, "notes_on_the_results": {"notes": ["ε∞ is 19.53 and ε₀ is 102, and 1/ε∞ − 1/ε₀, as a mean over directions, is 0.0411. The longitudinal polar modes that screen most lie between 17 and 64 meV. One mean stands for them only roughly.", "Electrons, at Γ: the conductivity mass is 1.4, and α uses ⟨√m⟩² = 1.5. Summed over the polar modes, α is 1.05, and with a mean phonon of 33 meV the length √(ħ/2mω) is 8.8 Å. The polaron is bound by 35.3 meV, and its mass is 1.7. With the band's anisotropy, the coupling is taken to add to the polaron's mass as α = 1.16 would in a round band. By direction and band, the masses run from about 0.96 to 3.6 or more, so one mass stands for them only roughly.", "Holes, at Γ: the conductivity mass is 0.40, and α uses ⟨√m⟩² = 0.44. Summed over the polar modes, α is 0.57, and with a mean phonon of 33 meV the length √(ħ/2mω) is 16.2 Å. The polaron is bound by 19.0 meV, and its mass is 0.44. With the band's anisotropy, the coupling is taken to add to the polaron's mass as α = 0.65 would in a round band. By direction and band, the masses run from about 0.21 to 0.70 or more, so one mass stands for them only roughly.", "With so narrow a calculated gap, ε∞ and a light band's mass can be far off, and the polarons' values with them.", "The remaining notes are on the crystal's structure and ground state.", "The crystal lies 27 meV per atom above another structure of this formula, one from the Materials Project in space group Pbcn."]}, "run_times": {"this_property": ["r²SCAN DFPT Γ-point phonons, permittivity and Born charges with their ground state (20 atoms, 150 k-points, further k-points of its own for the field's response): 11 min on 4 vCPUs (Intel Xeon 6975P-C).", "r²SCAN DFPT Γ-point phonons with their ground state (20 atoms, 576 k-points): 4.0 min on 16 vCPUs (AMD EPYC).", "r²SCAN single point with band energies, 2 runs (20 atoms, 96 k-points): 11 s (bands at 4 k-points) and 38 s (bands at 49 k-points) on 4 vCPUs.", "Together these used 1.9 vCPU-hours."]}}